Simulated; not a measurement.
{"conductor": "Ru (hcp)", "boundary": "(22-41)[1-100] symmetric tilt boundary", "disorientation_deg": 18, "series": ["The resistance of grain boundaries in Ru (hcp): symmetric tilt about [1-100]", "The resistance of grain boundaries in Ru (hcp): twins by 180° about the boundary's normal", "The resistance of the (22-41)[1-100] symmetric tilt boundary in hcp conductors"], "method": "Landauer transmission at zero bias between two semi-infinite perfect crystals, from plane-wave PAW DFT in our DFT code, in r²SCAN, PBEsol and LAK (the meta-GGA of Lebeda, Aschebrock and Kümmel), all on one structure. The junction's potential comes from a slab of 144 atoms, with about 15 Å or more of each crystal, k-points that span 38 Å or more, a Gaussian smearing of 0.1 eV and no search for lower electronic states. The program then solved that slab again with Fermi–Dirac occupations at 300 K, on k-points that it chose for an error of 1% in the resistance (164 inequivalent ones in r²SCAN, where the table of runs counts the first run's). Each crystal's potential comes from a bulk run of its own. The plane waves fade out smoothly around 450 eV in r²SCAN, 360 eV in PBEsol and 570 eV in LAK. The conductance per area, G, is averaged over the electrons' energies at 300 K, with the atoms at rest, and is summed over 495 inequivalent k-points in r²SCAN, which the program refined. With G₁ and G₂ the perfect crystals' ballistic conductances, the specific resistance is 1/G − (1/G₁ + 1/G₂)/2, a formula that takes the arriving electrons' directions to be randomised. 1 fΩ m² is 10⁻¹⁵ Ω m².", "structure_found_by": "The clean boundary is flat, ordered and at 0 K. 467 trials on interatomic potentials, ranked by the learned potential PET-MAD, proposed its forms. r²SCAN relaxed the best in a periodic bicrystal, whose boundaries are about 12 Å apart, and this is the lowest that ended soundly, or the simplest that ties with it. It was then set between two perfect crystals at r²SCAN's lattice, which were held at the offset of that bicrystal's grains, and r²SCAN relaxed the 18 Å between them again, in a slab with about 7 Å or more of each.", "tests": "On 15 ordered grain boundaries in 11 conductors, 25 Å of each crystal in the slab changed the resistance by at most 0.5%. Relaxing a region about 10 Å thicker around each of those boundaries changed its resistance by at most 2%. As a second code, SIESTA with TBtrans repeated 200 of our smaller ordered boundaries in PBEsol, on the same structures and by the same formula. Of those, 95 had a guest, and 183 were drawn at random. It gave no result on 2 more. Our DFT code's whole resistance differed from SIESTA's by a median 1.3%, and by at most 20%.", "lab_check": "This method missed its lab check. As a share of what measured polycrystals show for each boundary crossed, which is itself uncertain by up to twofold, the median resistance of clean coincidence boundaries was about 90% in Al, 20% in Cu and 20% in Ni. Against less certain measurements it was about 50% in Au and 80% in Mo. Aluminium's coherent twin resisted 9 times as much as in its one measurement, in each of two programs. Earlier studies by this method missed too, as real boundaries in bulk metals resisted more than the calculated ones.", "results": {"r²SCAN": {"specific_resistance_fOhm_m2": 0.448, "conductance_per_fOhm_m2": 0.9009, "perfect_crystal's_ballistic_conductance_per_fOhm_m2": 1.51, "percent_of_channels_reflected": 40.4, "program's_estimate_of_the_k_sum's_error_in_the_conductance_percent": 0.8}, "PBEsol": {"specific_resistance_fOhm_m2": 0.449, "conductance_per_fOhm_m2": 0.8968, "perfect_crystal's_ballistic_conductance_per_fOhm_m2": 1.5, "percent_of_channels_reflected": 40.3, "program's_estimate_of_the_k_sum's_error_in_the_conductance_percent": 0.8}, "LAK": {"specific_resistance_fOhm_m2": 0.45, "conductance_per_fOhm_m2": 0.8997, "perfect_crystal's_ballistic_conductance_per_fOhm_m2": 1.51, "percent_of_channels_reflected": 40.5, "program's_estimate_of_the_k_sum's_error_in_the_conductance_percent": 0.8}}, "range_across_methods_as_percent_of_their_mean": 0.5, "resistivity_that_one_such_boundary_across_a_line_every_10_nm_would_add_uOhm_cm": {"r²SCAN": 4.48, "PBEsol": 4.49, "LAK": 4.5}, "copper_calculated_likewise": {"boundary": "Σ5 (210)[001] symmetric tilt boundary", "specific_resistance_fOhm_m2": {"r²SCAN": 0.142, "PBEsol": 0.14, "LAK": 0.146}, "this_boundary's_over_that": {"r²SCAN": 3.2, "PBEsol": 3.2, "LAK": 3.1}}, "the_boundary": {"about": "In r²SCAN, for the clean boundary in the periodic bicrystal. A bond joins atoms within 3.24 Å. An atom is disturbed if its neighbours lie, as a root mean square, over a tenth of the shortest bond from their places in either grain.", "lattice_constants_A": [2.704, 2.704, 4.262], "energy_J_m2": 1.896, "excess_volume_A3_per_A2": 0.25, "repeat's_area_A2": 40.4, "the_boundary's_plane_is": "a glide plane", "disturbed_atoms_per_nm2": 29.7, "net_bonds_missing_per_nm2": 12.4, "shortest_distances_A": {"bicrystal": {"Ru–Ru": 2.43}, "bulk": {"Ru–Ru": 2.64}}}, "its_electrons": {"method": "r²SCAN", "percent_reflected_at_0.15_eV_below_the_Fermi_level_at_it_and_0.15_eV_above": [40, 40, 39], "least_and_most_Bader_charge_e": {"between_the_crystals": {"Ru": [-0.03, 0.02]}, "in_the_lower_crystal": {"Ru": 0.0}}}, "structure": {"repeat_in_the_plane_A": [[4.6836, 0.0, 0.0], [2.3418, 8.6312, 0.0]], "lower_crystal": {"fills_the_heights_below_A": 3.131, "vectors_A": [[4.6836, 0.0, 0.0], [-2.3418, 8.6312, 0.0], [0.0, -4.2097, 0.6677]], "atoms_A": [["Ru", 1.561, 7.473, 5.635], ["Ru", 3.122, 5.368, 5.969]]}, "atoms_between_A": [["Ru", 3.124, 4.947, 3.3], ["Ru", 1.561, 2.843, 3.623], ["Ru", 3.123, 0.731, 3.957], ["Ru", 3.904, 7.259, 4.311], ["Ru", 5.465, 5.164, 4.643], ["Ru", 3.902, 3.057, 4.957], ["Ru", 0.778, 0.94, 5.282], ["Ru", 6.244, 7.469, 5.649], ["Ru", 3.123, 5.379, 5.988], ["Ru", 1.561, 3.271, 6.282], ["Ru", 3.118, 1.147, 6.603], ["Ru", 3.899, 7.68, 7.015], ["Ru", 5.468, 5.591, 7.327], ["Ru", 3.901, 3.486, 7.608], ["Ru", 0.762, 1.355, 7.903], ["Ru", 6.247, 7.875, 8.368], ["Ru", 3.132, 5.798, 8.696], ["Ru", 1.556, 3.718, 8.925], ["Ru", 3.087, 1.55, 9.19], ["Ru", 3.908, 8.073, 9.739], ["Ru", 5.481, 6.001, 10.074], ["Ru", 3.889, 3.922, 10.271], ["Ru", 0.731, 1.803, 10.435], ["Ru", 6.281, 8.247, 11.103], ["Ru", 3.168, 6.202, 11.576], ["Ru", 1.559, 4.055, 11.594], ["Ru", 3.04, 1.94, 11.687], ["Ru", 0.698, 1.94, 12.856], ["Ru", 3.901, 4.055, 12.949], ["Ru", 5.51, 6.202, 12.968], ["Ru", 3.939, 8.247, 13.44], ["Ru", 3.072, 1.803, 14.108], ["Ru", 1.547, 3.922, 14.272], ["Ru", 3.139, 6.001, 14.469], ["Ru", 6.25, 8.073, 14.804], ["Ru", 0.745, 1.55, 15.353], ["Ru", 3.898, 3.718, 15.618], ["Ru", 5.474, 5.798, 15.848], ["Ru", 3.905, 7.875, 16.175], ["Ru", 3.104, 1.355, 16.64], ["Ru", 1.559, 3.486, 16.935], ["Ru", 3.126, 5.591, 17.216], ["Ru", 6.241, 7.68, 17.528], ["Ru", 0.777, 1.147, 17.94], ["Ru", 3.903, 3.271, 18.261], ["Ru", 5.465, 5.379, 18.555], ["Ru", 3.902, 7.469, 18.894], ["Ru", 3.12, 0.94, 19.261], ["Ru", 1.56, 3.057, 19.587], ["Ru", 3.123, 5.164, 19.9], ["Ru", 6.245, 7.259, 20.232], ["Ru", 0.781, 0.731, 20.586], ["Ru", 3.903, 2.843, 20.92], ["Ru", 5.466, 4.947, 21.244]], "upper_crystal": {"fills_the_heights_above_A": 21.412, "vectors_A": [[-4.6836, 0.0, 0.0], [2.3418, -8.6312, 0.0], [0.0, 4.2097, 0.6677]], "atoms_A": [["Ru", 5.464, 1.158, 17.907], ["Ru", 3.903, 3.263, 18.24]]}}, "run_times": ["r²SCAN relaxation between two leads, in our DFT code (96 atoms): 17 s on one H100.", "r²SCAN transmission in our DFT code (144 atoms): 416 s on one H200.", "PBEsol transmission in our DFT code (144 atoms): 338 s on one H200.", "LAK transmission in our DFT code (144 atoms): 476 s on one H200."]}